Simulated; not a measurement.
{"formula": "Mg4Pd5Al", "space_group": "P4/mmm", "property": "electric field gradients and quadrupole couplings", "method": {"name": "r²SCAN", "program": "our DFT code", "known_error": "In our tests on 74 crystals, 83 quadrupole couplings of various elements lay typically 10% from the measured ones, and within 25% four times in five, though small ones can be far off."}, "notes": ["The gradients are for atoms at rest. Vzz is the tensor's principal value of largest size. A coupling is the size of eQVzz/h, for the isotope's tabulated quadrupole moment Q (Stone, IAEA, INDC(NDS)-0833, 2021). A site's number counts its element's sites in the structure's order."], "caution": "Some of these results are doubtful; see the notes after them.", "values": {"sites": {"Mg1": {"Vzz_1e21_V_per_m2": -0.57, "asymmetry": 0.0, "isotope": "25Mg", "quadrupole_coupling_size_MHz": 2.74, "highest_NQR_line_MHz": 0.822}, "Mg2": {"Vzz_1e21_V_per_m2": -0.33, "asymmetry": 0.0, "isotope": "25Mg", "quadrupole_coupling_size_MHz": 1.59, "highest_NQR_line_MHz": 0.478}, "Pd1": {"Vzz_1e21_V_per_m2": 3.81, "asymmetry": 0.0, "isotope": "105Pd", "quadrupole_coupling_size_MHz": 60.8, "highest_NQR_line_MHz": 18.2}, "Pd2": {"Vzz_1e21_V_per_m2": 4.06, "asymmetry": 0.0, "isotope": "105Pd", "quadrupole_coupling_size_MHz": 64.8, "highest_NQR_line_MHz": 19.4}, "Pd3": {"Vzz_1e21_V_per_m2": 0.92, "asymmetry": 0.0, "isotope": "105Pd", "quadrupole_coupling_size_MHz": 14.7, "highest_NQR_line_MHz": 4.4}, "Al": {"Vzz_1e21_V_per_m2": -0.16, "asymmetry": 0.0, "Vzz_axis": "along c", "isotope": "27Al", "quadrupole_coupling_size_MHz": 0.565, "highest_NQR_line_MHz": 0.17}}}, "structure": {"cell": {"a": 3.042, "c": 16.66}, "sites": [["Mg", "2g", 0, 0, 0.102], ["Mg", "2g", 0, 0, 0.3049], ["Pd", "1c", 0.5, 0.5, 0], ["Pd", "2h", 0.5, 0.5, 0.2039], ["Pd", "2h", 0.5, 0.5, 0.4115], ["Al", "1b", 0, 0, 0.5]], "relaxed_in": "r²SCAN", "starting_structure": "a calculated one from the Alexandria database"}, "ground_state": {"method": "r²SCAN", "program": "our DFT code", "energy_above_hull_meV_per_atom": 2, "magnetic_order": "none"}, "notes_on_the_results": {"notes": ["At Al, a coarser mesh of k-points changes the gradient by 9%.", "By Löwdin's projections, Al's p orbital along the axis of Vzz holds 0.92 electrons, and the two across it 0.77 each on average. These counts move charge from anions to cations, so they compare only between sites with like neighbours, and to about 0.03 electron. In our tests an imbalance of under 0.2 electron followed the gradient poorly.", "The gradient at Pd1, Pd2 and Pd3 is what is left of large parts that cancel. In our repeats of gradients over 0.3 × 10²¹ V/m² that passed our other checks, our DFT code's and VASP's sizes differed by over a quarter at 3 of 36 sites of Pd and 12 of 55 of Pt.", "At Mg1, Mg2, Pd1, Pd2 and Pd3, a coarser mesh of k-points may change the gradient by up to a quarter, or by 0.04 × 10²¹ V/m² where it is small."]}, "run_times": {"this_property": ["Our DFT code, r²SCAN single point with electric field gradients, 2 runs (10 atoms): 13 s (1,350 k-points) and 18 s (2,646 k-points) on 16 vCPUs (AMD EPYC).", "Our DFT code, r²SCAN single point (10 atoms, 576 k-points): 14 s on 4 vCPUs (AMD EPYC).", "Together these used 9.2 vCPU-minutes."]}}